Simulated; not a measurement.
{"series": "dissociative adsorption, as the strain changes (reaction: SiH₄(g) → SiH₃* + H*; crystal: Si₀.₇₅Ge₀.₂₅; face: (001)-2×1; cover of the other sites: none; at the two atoms of one dimer (bare Si and bare Si))", "what_changes": "the strain", "about": "These values are gathered from the members' own records, and the series may have further members that aren't given here. A pair of members is compared in the methods that have both. The methods disagree on it if two put it in opposite orders, each by more than any stated margin, and it's otherwise too close to tell if one is within that margin. Signs are counted likewise. A percentage is null where the mean size is within the margin. Agreement between methods doesn't show that they're right.", "quantities": [{"quantity": "the barrier from the lowest earlier minimum on the surface to the saddle, in eV", "methods_and_checks": ["Plane-wave PAW DFT on slabs in the DFT code, with no zero-point terms. A learned potential proposed the structures, r²SCAN+rVV10 converged them, and any other method is a single point on those. This sort of step missed our check against measurements. Against 3 measured activation energies of hydrides' and HCl's sticking on Si(001) and Ge(001), with zero-point terms added and the lowest of our mechanisms for each, r²SCAN+rVV10 was off by 0.33 eV on average (98% of their mean size), and too low in each. On the same structures the error was 0.26 eV (77%) in HSE06-D3(BJ), 0.21 eV (62%) in rev-vdW-DF2, 0.19 eV (57%) in RPBE. An apparent activation energy of sticking is only a rough measure of the saddle's energy from the gas. RPBE has no dispersion term, so can put a state that dispersion binds, as it does a large adsorbed molecule, far too high. The methods' agreement is therefore also counted without it."], "members": [{"member": "that of growth on Si", "r²SCAN+rVV10": 0.34, "HSE06-D3(BJ)": 0.37, "rev-vdW-DF2": 0.41, "RPBE": 0.38}, {"member": "none", "r²SCAN+rVV10": 0.27, "HSE06-D3(BJ)": 0.34, "rev-vdW-DF2": 0.35, "RPBE": 0.17}], "agreement": {"margin": 0.03, "all methods but RPBE": {"on_each_member's_sign": {"agree": 2, "disagree": 0}, "on_each_pair's_order": {"agree": 0, "disagree": 0, "too_close_to_tell": 1}}, "all methods": {"on_each_member's_sign": {"agree": 2, "disagree": 0}, "on_each_pair's_order": {"agree": 0, "disagree": 0, "too_close_to_tell": 1}}, "HSE06-D3(BJ) against r²SCAN+rVV10": {"on_each_member's_sign": {"agree": 2, "disagree": 0}, "on_each_pair's_order": {"agree": 0, "disagree": 0, "too_close_to_tell": 1}, "mean_difference": 0.05, "mean_absolute_difference_as_percent_of_the_mean_size": 16.4, "mean_absolute_difference_in_changes_between_members_as_percent_of_their_mean_size": 57.1}, "rev-vdW-DF2 against r²SCAN+rVV10": {"on_each_member's_sign": {"agree": 2, "disagree": 0}, "on_each_pair's_order": {"agree": 1, "disagree": 0}, "mean_difference": 0.075, "mean_absolute_difference_as_percent_of_the_mean_size": 24.6, "mean_absolute_difference_in_changes_between_members_as_percent_of_their_mean_size": 14.3}, "RPBE against r²SCAN+rVV10": {"on_each_member's_sign": {"agree": 2, "disagree": 0}, "on_each_pair's_order": {"agree": 1, "disagree": 0}, "mean_difference": -0.03, "mean_absolute_difference_as_percent_of_the_mean_size": 23.0, "mean_absolute_difference_in_changes_between_members_as_percent_of_their_mean_size": 200.0}}}, {"quantity": "the largest rise on the whole way from the reactants to the products, any desorption included, in eV", "methods_and_checks": ["Plane-wave PAW DFT on slabs in the DFT code, with no zero-point terms. A learned potential proposed the structures, r²SCAN+rVV10 converged them, and any other method is a single point on those. This sort of step missed our check against measurements. Against 3 measured activation energies of hydrides' and HCl's sticking on Si(001) and Ge(001), with zero-point terms added and the lowest of our mechanisms for each, r²SCAN+rVV10 was off by 0.33 eV on average (98% of their mean size), and too low in each. On the same structures the error was 0.26 eV (77%) in HSE06-D3(BJ), 0.21 eV (62%) in rev-vdW-DF2, 0.19 eV (57%) in RPBE. An apparent activation energy of sticking is only a rough measure of the saddle's energy from the gas. RPBE has no dispersion term, so can put a state that dispersion binds, as it does a large adsorbed molecule, far too high. The methods' agreement is therefore also counted without it."], "members": [{"member": "that of growth on Si", "r²SCAN+rVV10": 0.34, "HSE06-D3(BJ)": 0.37, "rev-vdW-DF2": 0.41, "RPBE": 0.38}, {"member": "none", "r²SCAN+rVV10": 0.27, "HSE06-D3(BJ)": 0.34, "rev-vdW-DF2": 0.35, "RPBE": 0.33}], "agreement": {"margin": 0.03, "all methods but RPBE": {"on_each_member's_sign": {"agree": 2, "disagree": 0}, "on_each_pair's_order": {"agree": 0, "disagree": 0, "too_close_to_tell": 1}}, "all methods": {"on_each_member's_sign": {"agree": 2, "disagree": 0}, "on_each_pair's_order": {"agree": 0, "disagree": 0, "too_close_to_tell": 1}}, "HSE06-D3(BJ) against r²SCAN+rVV10": {"on_each_member's_sign": {"agree": 2, "disagree": 0}, "on_each_pair's_order": {"agree": 0, "disagree": 0, "too_close_to_tell": 1}, "mean_difference": 0.05, "mean_absolute_difference_as_percent_of_the_mean_size": 16.4, "mean_absolute_difference_in_changes_between_members_as_percent_of_their_mean_size": 57.1}, "rev-vdW-DF2 against r²SCAN+rVV10": {"on_each_member's_sign": {"agree": 2, "disagree": 0}, "on_each_pair's_order": {"agree": 1, "disagree": 0}, "mean_difference": 0.075, "mean_absolute_difference_as_percent_of_the_mean_size": 24.6, "mean_absolute_difference_in_changes_between_members_as_percent_of_their_mean_size": 14.3}, "RPBE against r²SCAN+rVV10": {"on_each_member's_sign": {"agree": 2, "disagree": 0}, "on_each_pair's_order": {"agree": 1, "disagree": 0}, "mean_difference": 0.05, "mean_absolute_difference_as_percent_of_the_mean_size": 16.4, "mean_absolute_difference_in_changes_between_members_as_percent_of_their_mean_size": 28.6}}}, {"quantity": "the saddle's energy from the gas, in eV", "methods_and_checks": ["Plane-wave PAW DFT on slabs in the DFT code, with no zero-point terms. A learned potential proposed the structures, r²SCAN+rVV10 converged them, and any other method is a single point on those. This sort of step missed our check against measurements. Against 3 measured activation energies of hydrides' and HCl's sticking on Si(001) and Ge(001), with zero-point terms added and the lowest of our mechanisms for each, r²SCAN+rVV10 was off by 0.33 eV on average (98% of their mean size), and too low in each. On the same structures the error was 0.26 eV (77%) in HSE06-D3(BJ), 0.21 eV (62%) in rev-vdW-DF2, 0.19 eV (57%) in RPBE. An apparent activation energy of sticking is only a rough measure of the saddle's energy from the gas. RPBE has no dispersion term, so can put a state that dispersion binds, as it does a large adsorbed molecule, far too high. The methods' agreement is therefore also counted without it."], "members": [{"member": "that of growth on Si", "r²SCAN+rVV10": -0.12, "HSE06-D3(BJ)": -0.18, "rev-vdW-DF2": 0.02, "RPBE": 0.37}, {"member": "none", "r²SCAN+rVV10": -0.14, "HSE06-D3(BJ)": -0.19, "rev-vdW-DF2": -0.01, "RPBE": 0.33}], "agreement": {"margin": 0.03, "all methods but RPBE": {"on_each_member's_sign": {"agree": 0, "disagree": 0, "too_close_to_tell": 2}, "on_each_pair's_order": {"agree": 0, "disagree": 0, "too_close_to_tell": 1}}, "all methods": {"on_each_member's_sign": {"agree": 0, "disagree": 2}, "on_each_pair's_order": {"agree": 0, "disagree": 0, "too_close_to_tell": 1}}, "HSE06-D3(BJ) against r²SCAN+rVV10": {"on_each_member's_sign": {"agree": 2, "disagree": 0}, "on_each_pair's_order": {"agree": 0, "disagree": 0, "too_close_to_tell": 1}, "mean_difference": -0.055, "mean_absolute_difference_as_percent_of_the_mean_size": 42.3, "mean_absolute_difference_in_changes_between_members_as_percent_of_their_mean_size": null}, "rev-vdW-DF2 against r²SCAN+rVV10": {"on_each_member's_sign": {"agree": 0, "disagree": 0, "too_close_to_tell": 2}, "on_each_pair's_order": {"agree": 0, "disagree": 0, "too_close_to_tell": 1}, "mean_difference": 0.135, "mean_absolute_difference_as_percent_of_the_mean_size": 103.8, "mean_absolute_difference_in_changes_between_members_as_percent_of_their_mean_size": null}, "RPBE against r²SCAN+rVV10": {"on_each_member's_sign": {"agree": 0, "disagree": 2}, "on_each_pair's_order": {"agree": 0, "disagree": 0, "too_close_to_tell": 1}, "mean_difference": 0.48, "mean_absolute_difference_as_percent_of_the_mean_size": 369.2, "mean_absolute_difference_in_changes_between_members_as_percent_of_their_mean_size": null}}}, {"quantity": "the adsorption energy, in eV", "methods_and_checks": ["Plane-wave PAW DFT on slabs in the DFT code, with no zero-point terms. A learned potential proposed the structures, r²SCAN+rVV10 converged them, and any other method is a single point on those. This sort of step missed our check against measurements. Against 3 measured activation energies of hydrides' and HCl's sticking on Si(001) and Ge(001), with zero-point terms added and the lowest of our mechanisms for each, r²SCAN+rVV10 was off by 0.33 eV on average (98% of their mean size), and too low in each. On the same structures the error was 0.26 eV (77%) in HSE06-D3(BJ), 0.21 eV (62%) in rev-vdW-DF2, 0.19 eV (57%) in RPBE. An apparent activation energy of sticking is only a rough measure of the saddle's energy from the gas. RPBE has no dispersion term, so can put a state that dispersion binds, as it does a large adsorbed molecule, far too high. The methods' agreement is therefore also counted without it."], "members": [{"member": "that of growth on Si", "r²SCAN+rVV10": -0.47, "HSE06-D3(BJ)": -0.55, "rev-vdW-DF2": -0.39, "RPBE": -0.01}, {"member": "none", "r²SCAN+rVV10": -0.42, "HSE06-D3(BJ)": -0.54, "rev-vdW-DF2": -0.36, "RPBE": 0.16}], "agreement": {"margin": 0.03, "all methods but RPBE": {"on_each_member's_sign": {"agree": 2, "disagree": 0}, "on_each_pair's_order": {"agree": 0, "disagree": 0, "too_close_to_tell": 1}}, "all methods": {"on_each_member's_sign": {"agree": 0, "disagree": 1, "too_close_to_tell": 1}, "on_each_pair's_order": {"agree": 0, "disagree": 0, "too_close_to_tell": 1}}, "HSE06-D3(BJ) against r²SCAN+rVV10": {"on_each_member's_sign": {"agree": 2, "disagree": 0}, "on_each_pair's_order": {"agree": 0, "disagree": 0, "too_close_to_tell": 1}, "mean_difference": -0.1, "mean_absolute_difference_as_percent_of_the_mean_size": 22.5, "mean_absolute_difference_in_changes_between_members_as_percent_of_their_mean_size": 80.0}, "rev-vdW-DF2 against r²SCAN+rVV10": {"on_each_member's_sign": {"agree": 2, "disagree": 0}, "on_each_pair's_order": {"agree": 0, "disagree": 0, "too_close_to_tell": 1}, "mean_difference": 0.07, "mean_absolute_difference_as_percent_of_the_mean_size": 15.7, "mean_absolute_difference_in_changes_between_members_as_percent_of_their_mean_size": 40.0}, "RPBE against r²SCAN+rVV10": {"on_each_member's_sign": {"agree": 0, "disagree": 1, "too_close_to_tell": 1}, "on_each_pair's_order": {"agree": 1, "disagree": 0}, "mean_difference": 0.52, "mean_absolute_difference_as_percent_of_the_mean_size": 116.9, "mean_absolute_difference_in_changes_between_members_as_percent_of_their_mean_size": 240.0}}}, {"quantity": "the reaction energy, in eV", "methods_and_checks": ["Plane-wave PAW DFT on slabs in the DFT code, with no zero-point terms. A learned potential proposed the structures, r²SCAN+rVV10 converged them, and any other method is a single point on those. This sort of step missed our check against measurements. Against 3 measured activation energies of hydrides' and HCl's sticking on Si(001) and Ge(001), with zero-point terms added and the lowest of our mechanisms for each, r²SCAN+rVV10 was off by 0.33 eV on average (98% of their mean size), and too low in each. On the same structures the error was 0.26 eV (77%) in HSE06-D3(BJ), 0.21 eV (62%) in rev-vdW-DF2, 0.19 eV (57%) in RPBE. An apparent activation energy of sticking is only a rough measure of the saddle's energy from the gas. RPBE has no dispersion term, so can put a state that dispersion binds, as it does a large adsorbed molecule, far too high. The methods' agreement is therefore also counted without it."], "members": [{"member": "that of growth on Si", "r²SCAN+rVV10": -2.21, "HSE06-D3(BJ)": -2.26, "rev-vdW-DF2": -1.96, "RPBE": -1.61}, {"member": "none", "r²SCAN+rVV10": -2.22, "HSE06-D3(BJ)": -2.27, "rev-vdW-DF2": -1.98, "RPBE": -1.63}], "agreement": {"margin": 0.03, "all methods but RPBE": {"on_each_member's_sign": {"agree": 2, "disagree": 0}, "on_each_pair's_order": {"agree": 0, "disagree": 0, "too_close_to_tell": 1}}, "all methods": {"on_each_member's_sign": {"agree": 2, "disagree": 0}, "on_each_pair's_order": {"agree": 0, "disagree": 0, "too_close_to_tell": 1}}, "HSE06-D3(BJ) against r²SCAN+rVV10": {"on_each_member's_sign": {"agree": 2, "disagree": 0}, "on_each_pair's_order": {"agree": 0, "disagree": 0, "too_close_to_tell": 1}, "mean_difference": -0.05, "mean_absolute_difference_as_percent_of_the_mean_size": 2.3, "mean_absolute_difference_in_changes_between_members_as_percent_of_their_mean_size": null}, "rev-vdW-DF2 against r²SCAN+rVV10": {"on_each_member's_sign": {"agree": 2, "disagree": 0}, "on_each_pair's_order": {"agree": 0, "disagree": 0, "too_close_to_tell": 1}, "mean_difference": 0.245, "mean_absolute_difference_as_percent_of_the_mean_size": 11.1, "mean_absolute_difference_in_changes_between_members_as_percent_of_their_mean_size": null}, "RPBE against r²SCAN+rVV10": {"on_each_member's_sign": {"agree": 2, "disagree": 0}, "on_each_pair's_order": {"agree": 0, "disagree": 0, "too_close_to_tell": 1}, "mean_difference": 0.595, "mean_absolute_difference_as_percent_of_the_mean_size": 26.9, "mean_absolute_difference_in_changes_between_members_as_percent_of_their_mean_size": null}}}]}